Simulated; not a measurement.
{"material": "amorphous La₃₈Hf₂₆Si₁₉Al₁₇ oxide", "family": "amorphous high-κ oxides", "design": {"base": "La", "second": "Al", "second_percent": 17, "third": "Si", "third_percent": 19, "fourth": "Hf", "fourth_percent": 26, "nitrogen": 0}, "nominal_atomic_percent": {"Al": 6.24, "Hf": 9.54, "La": 13.94, "O": 63.3, "Si": 6.97}, "method": "One cell of this glass, which learned potentials quenched from the melt and DFT then relaxed. One cell's values scatter about the glass's. Springs kept the hot anions from pairing. So fast a quench leaves more disorder than a real glass has, and the composition may really crystallise or unmix. VASP then calculated the cells in r²SCAN+rVV10 at one k-point, without spin. A cell counts as relaxed if no force is over 0.15 eV/Å. A learned potential proposes how the ions follow a strain or a field, and directions in which it slides are pinned. That can leave one cell's modulus a fifth too high. The moduli are Voigt's averages, an upper bound. Neighbours are counted within 1.32 times the cation's usual distance to its three nearest anions, and their means are over the cations. The mean bond length averages each kind of bond's median. The formation energy is from the elements' crystals and molecules, whose runs had their own cutoff and k-meshes, with no correction. The electrons' responses are plain r²SCAN's. The spectrum is of independent electrons on a finer mesh, with the empty bands raised by HSE06's shift. Tauc's line is fitted where α is 30,000 to 200,000 per cm, and no gap is given where it ends well below the cells' lowest transitions. The index is at 633 nm, from ε∞ in a finite field, with that spectrum's dispersion.", "check_against_measurements": {"summary": "Against measurements on dense films and bulk glasses of oxides and oxynitrides, this method's mean error, and its root-mean-square error in a change, were: density 1% low and 5% (45 cases); Young's modulus 18% low and 21% (29 cases); index 1% high and 3% (34 cases); dielectric constant κ 3% low and 37% (76 cases); Tauc gap 13% low and 23% (31 cases, and 1 with no value). Over amorphous materials of all sorts, they were 1% high and 2% for 50 bond lengths, and 1% high and 13% for 53 coordination numbers. No formation energy or thermal conductivity was compared.", "properties": {"density": {"bar": "met", "least_change_taken_as_resolved": "12%"}, "Young's modulus": {"bar": "missed, with an error in a change of 21% (23% among films), against a bar of 11% and 64% for predicting no change", "least_change_taken_as_resolved": "26%"}, "refractive index": {"bar": "missed, with an error in a change of 4.1% among films, against a bar of 3.5% and 19% for predicting no change", "least_change_taken_as_resolved": "7%"}, "dielectric constant κ": {"bar": "missed, with an error in a change of 37% (45% among films), against a bar of 15% and 90% for predicting no change", "least_change_taken_as_resolved": "57%"}, "Tauc gap": {"bar": "missed, with an error in a change of 23%, against a bar of 9% and 39% for predicting no change", "least_change_taken_as_resolved": "26%"}, "mean bond length": {"bar": "missed, with an error in a change of 2.7% among films, against a bar of 2% and 22% for predicting no change", "least_change_taken_as_resolved": "4%"}, "mean coordination number": {"bar": "missed, with an error in a change of 13% (15% among films), against a bar of 10% and 69% for predicting no change", "least_change_taken_as_resolved": "17%"}}}, "atoms_in_the_cell": {"Al": 6, "Hf": 10, "La": 14, "O": 64, "Si": 7}, "density_g_per_cm3": 6.038, "youngs_modulus_gpa": 99.387, "mean_coordination": 5.73, "mean_bond_length_angstrom": 2.163, "formation_energy_ev_per_atom": -3.571, "static_dielectric_constant": 14.701, "refractive_index": 1.905, "tauc_gap_ev": 5.944, "bulk_modulus_gpa": 93.576, "shear_modulus_gpa": 37.561, "electronic_dielectric_constant": 3.548, "hse06_gap_between_levels_at_gamma_ev": 5.402, "failures": [], "structure_from_the_learned_potential": {"cubic_cell_side_angstrom": 11.205, "positions_angstrom": {"Al": [[3.086, 10.025, 8.389], [1.093, 9.217, 10.155], [8.432, 5.521, 1.654], [9.826, 8.286, 0.718], [5.613, 9.625, 4.527], [2.943, 7.016, 8.397]], "Hf": [[6.351, 3.969, 7.884], [6.241, 10.3, 7.933], [0.537, 0.607, 8.29], [2.866, 9.83, 2.27], [0.728, 9.153, 6.032], [9.525, 2.73, 9.367], [3.347, 3.793, 2.871], [5.818, 7.393, 6.429], [8.967, 10.741, 9.768], [11.027, 10.118, 3.126]], "La": [[6.611, 4.099, 4.509], [8.966, 0.38, 5.86], [9.643, 7.04, 4.499], [6.832, 7.028, 10.156], [2.341, 5.693, 5.606], [5.339, 0.754, 11.094], [3.182, 0.605, 5.26], [1.659, 1.295, 0.266], [3.633, 4.403, 10.579], [11.034, 6.09, 9.159], [8.754, 1.354, 1.748], [1.397, 6.658, 1.809], [0.071, 3.064, 3.802], [5.15, 6.731, 2.514]], "O": [[10.527, 8.253, 2.368], [1.607, 4.842, 3.375], [5.155, 1.75, 4.361], [8.955, 1.307, 10.73], [8.863, 7.129, 8.849], [0.376, 2.123, 9.615], [1.022, 10.512, 1.536], [1.9, 8.417, 8.718], [10.175, 9.391, 4.827], [6.418, 0.944, 2.004], [3.1, 7.906, 2.694], [5.469, 3.841, 2.43], [1.916, 5.631, 8.137], [3.507, 2.079, 9.803], [6.322, 8.159, 8.186], [5.333, 9.553, 6.248], [7.036, 0.542, 6.988], [10.244, 2.445, 5.829], [4.203, 5.079, 4.301], [2.279, 2.354, 3.973], [9.662, 0.972, 8.268], [3.607, 11.176, 1.018], [6.905, 10.752, 4.171], [9.83, 4.342, 10.642], [8.09, 7.59, 6.255], [2.51, 8.772, 0.194], [0.986, 7.405, 5.004], [4.689, 2.857, 7.561], [7.868, 5.848, 3.31], [7.646, 3.082, 9.02], [5.699, 5.183, 9.234], [3.828, 7.132, 6.894], [10.268, 0.713, 3.377], [6.062, 5.408, 6.429], [7.979, 3.659, 1.536], [8.507, 9.659, 7.911], [10.922, 10.197, 9.457], [3.464, 5.446, 1.472], [4.327, 9.406, 9.515], [0.044, 7.907, 10.895], [8.655, 6.994, 0.65], [6.911, 10.671, 9.844], [10.373, 4.926, 5.365], [6.584, 5.507, 0.82], [0.084, 11.047, 6.496], [9.167, 9.887, 0.414], [10.553, 8.011, 7.158], [4.363, 0.243, 8.09], [11.023, 2.761, 1.323], [3.01, 2.877, 1.134], [4.246, 10.308, 3.681], [10.196, 4.139, 7.921], [1.563, 10.117, 4.087], [5.72, 3.083, 11.149], [2.284, 1.617, 7.425], [1.993, 10.863, 9.528], [2.474, 9.967, 6.739], [3.747, 6.896, 9.976], [7.739, 1.963, 3.993], [1.004, 4.961, 0.063], [8.06, 3.826, 6.417], [10.257, 5.172, 1.909], [5.895, 7.898, 4.401], [5.171, 8.214, 0.534]], "Si": [[6.415, 1.033, 3.649], [8.946, 8.112, 7.552], [9.682, 3.857, 6.403], [3.692, 1.764, 8.233], [10.873, 4.249, 0.678], [3.945, 8.363, 10.709], [6.411, 3.897, 1.111]]}}, "structure_relaxed_by_dft": {"cubic_cell_side_angstrom": 11.203, "positions_angstrom": {"Al": [[3.085, 10.016, 8.386], [1.093, 9.219, 10.168], [8.427, 5.522, 1.652], [9.823, 8.285, 0.722], [5.616, 9.618, 4.53], [2.942, 7.02, 8.391]], "Hf": [[6.346, 3.971, 7.874], [6.236, 10.304, 7.941], [0.533, 0.605, 8.299], [2.862, 9.829, 2.288], [0.738, 9.153, 6.024], [9.522, 2.732, 9.358], [3.346, 3.795, 2.858], [5.828, 7.396, 6.43], [8.959, 10.749, 9.763], [11.02, 10.118, 3.123]], "La": [[6.625, 4.095, 4.5], [8.971, 0.384, 5.854], [9.64, 7.044, 4.498], [6.834, 7.033, 10.155], [2.344, 5.692, 5.6], [5.33, 0.758, 11.101], [3.185, 0.609, 5.257], [1.656, 1.287, 0.273], [3.627, 4.407, 10.559], [11.031, 6.094, 9.158], [8.752, 1.351, 1.738], [1.4, 6.659, 1.801], [0.074, 3.067, 3.79], [5.154, 6.725, 2.515]], "O": [[10.516, 8.248, 2.373], [1.607, 4.842, 3.362], [5.154, 1.747, 4.364], [8.962, 1.312, 10.728], [8.863, 7.127, 8.848], [0.372, 2.12, 9.623], [1.013, 10.487, 1.522], [1.897, 8.418, 8.724], [10.173, 9.399, 4.828], [6.417, 0.945, 2.007], [3.103, 7.904, 2.693], [5.463, 3.838, 2.424], [1.911, 5.634, 8.139], [3.491, 2.066, 9.815], [6.328, 8.161, 8.188], [5.349, 9.552, 6.251], [7.041, 0.552, 6.997], [10.266, 2.444, 5.834], [4.199, 5.076, 4.29], [2.269, 2.354, 3.972], [9.657, 0.97, 8.26], [3.6, 11.171, 1.032], [6.91, 10.743, 4.177], [9.813, 4.341, 10.64], [8.088, 7.589, 6.253], [2.51, 8.765, 0.2], [0.985, 7.401, 4.99], [4.673, 2.868, 7.585], [7.858, 5.843, 3.313], [7.645, 3.074, 8.999], [5.713, 5.188, 9.231], [3.833, 7.128, 6.894], [10.265, 0.716, 3.363], [6.063, 5.406, 6.413], [7.98, 3.659, 1.541], [8.509, 9.659, 7.913], [10.921, 10.208, 9.482], [3.471, 5.445, 1.461], [4.326, 9.401, 9.51], [0.044, 7.905, 10.902], [8.653, 6.991, 0.647], [6.904, 10.681, 9.85], [10.37, 4.93, 5.35], [6.582, 5.507, 0.819], [0.094, 11.033, 6.504], [9.157, 9.882, 0.407], [10.556, 8.009, 7.151], [4.366, 0.244, 8.098], [11.012, 2.756, 1.326], [3.007, 2.875, 1.125], [4.248, 10.304, 3.691], [10.199, 4.144, 7.921], [1.562, 10.124, 4.086], [5.719, 3.085, 11.135], [2.276, 1.607, 7.428], [1.995, 10.858, 9.525], [2.493, 9.955, 6.73], [3.746, 6.894, 9.971], [7.745, 1.963, 4.0], [1.003, 4.961, 0.064], [8.066, 3.83, 6.413], [10.255, 5.175, 1.914], [5.887, 7.892, 4.402], [5.175, 8.218, 0.54]], "Si": [[6.42, 1.028, 3.655], [8.949, 8.113, 7.55], [9.691, 3.861, 6.398], [3.683, 1.758, 8.242], [10.862, 4.25, 0.678], [3.945, 8.359, 10.712], [6.41, 3.895, 1.106]]}}, "run_times": ["melt and quench on the learned potential PET-MAD-S 1.6 (with VASP's single points, to correct its pressure), 6 runs (98 to 101 atoms): 4,040 to 12,824 s each on 4 vCPUs (AMD EPYC, Intel Xeon).", "r²SCAN+rVV10 relaxation in VASP, 6 runs (98 to 101 atoms): 375 to 1,686 s each on 16 vCPUs (AMD EPYC, Intel Xeon).", "r²SCAN response to a field in VASP, 4 runs (98 to 101 atoms): 1,722 to 3,890 s each on 16 vCPUs (AMD EPYC).", "r²SCAN+rVV10 force constants in VASP, 4 runs (98 to 101 atoms): 681 to 1,300 s each on 16 vCPUs (AMD EPYC, Intel Xeon).", "r²SCAN+rVV10 elastic constants in VASP, 6 runs (98 to 101 atoms): 1,570 to 2,872 s each on 16 vCPUs (AMD EPYC).", "HSE06 levels in VASP, 4 runs (98 to 101 atoms): 264 to 467 s each on 16 vCPUs (AMD EPYC, Intel Xeon).", "r²SCAN optical spectrum in VASP, 4 runs (98 to 101 atoms): 876 to 1,402 s each on 16 vCPUs (AMD EPYC, Intel Xeon)."]}